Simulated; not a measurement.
{"fragment": "TiHNF", "formula": "TiHNF", "face": "TiN(100)", "about": "Part of a network of reactions for the thermal atomic layer deposition of TiN on itself. The slab was cut from the crystal at rev-vdW-DF2's lattice (a = 4.230 Å), and is 6.4 Å thick, with its lowest 50% of atoms held and N and Ti outermost. In rev-vdW-DF2 it had the lowest surface energy of 6 endings with the film's own formula, of 6 low-index faces that aren't polar, each in its smallest cell. In rev-vdW-DF2's tests of this slab with Cl, CO and an adatom, a finer k-mesh than the energies' moved an energy of adsorption by up to 0.03 eV (1.4%), a wider cell (where the site was the same) by 0.010 eV (0.5%), and more held layers by 0.12 eV (6.2%), where the percentages are of those energies' mean size. Its low work function can bring the program's warning of density in the vacuum, but 7.5 Å more vacuum moved the energies of NH₃, NH₂ and Br by under 0.001 eV (0.1% of their binding). Vibrations are taken on a rigid slab, so by the reduced mass the stretch of a bond to one of its N, other than H's, can be a quarter or more too low.", "method": "Plane-wave PAW DFT. rev-vdW-DF2 made the structures and vibrations, from starts that learned potentials proposed, and r²SCAN+rVV10, optB88-vdW and RPBE are single points on those structures. optB88-vdW is close kin to rev-vdW-DF2, so their agreement shows little, and RPBE has no dispersion, so it binds large fragments too weakly. A star marks what is adsorbed. Each fragment is alone in its cell on a clean face, where a film that grows is crowded and rough. Energies are electronic, with no zero-point energy unless they say so. The slab is Ti48N48, with its lowest 48 atoms held, in a cell of 1.07 nm² by 22.5 Å, with a dipole correction. Its k-mesh is 2×2 shifted for structures and 3×3 for energies, which are extrapolated from a Gaussian smearing of 0.2 eV. Each energy had a search for lower electronic states. rev-vdW-DF2's also tested for a magnet, and the other methods have spin only where it found one. Free molecules and solids were relaxed in rev-vdW-DF2 too, in cells and meshes of their own, and each method has one cutoff for them and the slab. Atoms count as bonded within 1.22 times the sum of their covalent radii plus 0.1 Å, and hollows of different stacking aren't told apart. Wavenumbers are with the slab held still, so by the reduced mass the stretch of a bond to one of its atoms is too low, by up to about half where that atom is much the lighter.", "search": "The learned potential PET-MAD relaxed 112 starts, which were made by docking it at random sites. It then tried 64 changes to the lowest. Another learned potential relaxed 144 more starts. DFT relaxed 4 of the proposed structures.", "known_errors": ["Against 9 binding energies of H, O and small molecules on Ru, Rh and Ir, derived from measurements, the mean absolute error was 0.33 eV (29% of the mean size) in rev-vdW-DF2, 0.49 (43%) in r²SCAN+rVV10, 0.33 (29%) in optB88-vdW and 0.29 (25%) in RPBE. In rev-vdW-DF2, all of them were too strong. RPBE's error is mostly that of NH₃ and two alkanes, which it binds too weakly or not at all. In rev-vdW-DF2, 7 differences between them of over 0.2 eV (0.61 on average) were 25% off, and 100% had the right sign. So rev-vdW-DF2 missed our pass mark (0.2 eV and 25%, with differences under 50% off and 85% right in sign). Trends between faces are barely tested. No measured case had a halogen, a precursor or a large ligand, or was on Mo or a compound.", "In all 26 whole reactions that were checked against tabulated enthalpies (of metal halides, carbonyls and RuO₄), all four methods put the way from the gaseous precursor to the film too far uphill, by a mean 1.6 to 1.9 eV a molecule (47% to 57% of the mean size). Their spread doesn't show this error, and how it's shared among the steps is unknown.", "A random 75 early fragments were searched again, about three times as hard and from another seed. In rev-vdW-DF2 that found a state over 0.1 eV lower (3% of a mean formation energy) in 6 of them, by at most 0.8 eV. The larger ones among them had had about 50 to 65 starts on PET-MAD, where later ones have 112."], "first_starts_that_became_something_else_on_PET-MAD": {"Ti(NH)F*": 1}, "formation_energy_eV": {"reaction": "Ti(solid) + HF(g) + NH3(g) → TiHNF* + 1.5 H2(g)", "rev-vdW-DF2": -2.56, "r²SCAN+rVV10": -2.93, "optB88-vdW": -2.89, "RPBE": -1.75, "range": "1.18 eV, 47% of their mean size (0.37 eV without RPBE)", "signs": "agree"}, "in_rev-vdW-DF2": {"bonded": "Ti to 1 N and 4 Ti; F to 1 Ti; H to 1 Ti; N to 1 Ti", "bonds_to_the_slab_Å": {"Ti1–N(s)": [1.96], "Ti1–Ti(s)": [2.73, 2.99, 2.99, 3.25], "F2–Ti(s)": [2.17], "H3–Ti(s)": [1.99], "N4–Ti(s)": [1.9]}, "own_bonds_Å": {"Ti1–F2": 1.96, "Ti1–H3": 1.88, "Ti1–N4": 1.72}, "bader_charge_e": -0.77, "bader_charges_e": {"Ti1": 1.73, "F2": -0.76, "H3": -0.58, "N4": -1.16}, "work_function_eV": {"clean": 3.17, "with_it": 3.71}, "d_band_centre_of_the_bonded_atoms_when_clean_eV": 0.79, "largest_move_of_a_slab_atom_Å": 0.3, "wavenumbers_cm-1": "133 153 190 238 271 313 476 562 604 846 964 1283", "poses_and_their_eV_above_it_on_the_structures_mesh": [["Ti to 1 N and 4 Ti; F to 1 Ti; H to 1 Ti; N to 1 Ti", 0.0], ["Ti to 1 N and 4 Ti; F to 1 Ti; H to 1 Ti; N to 1 Ti", 0.11], ["Ti to 1 N and 4 Ti; H to 1 Ti; N to 1 Ti", 0.14], ["Ti to 1 N and 4 Ti; F to 1 Ti; H to 1 Ti; N to 1 Ti", 0.24]], "structure_Å": "Ti1 0.00 0.00 1.99; F2 0.82 -1.78 2.11; H3 0.05 1.88 1.93; N4 -1.69 -0.27 2.00; Ti(s) 0.67 -2.09 -0.04; Ti(s) -0.18 2.20 -0.03; Ti(s) 2.39 0.50 -0.16; Ti(s) -1.96 -0.37 0.12; N(s) 0.23 0.06 0.05"}, "run_times": ["a search for a fragment's poses with the learned potential PET-MAD (100 atoms): 627 s on 16 vCPUs (Intel Xeon).", "relaxations with a learned potential, and not DFT (100 atoms): 16 s on one shared H100.", "rev-vdW-DF2 relaxation of a slab, 5 runs (96 to 100 atoms): 72 to 296 s each on 16 vCPUs (AMD EPYC, Intel Xeon).", "rev-vdW-DF2 single point on a slab, with a search for lower electronic states, 3 runs (96 to 100 atoms): 50 to 970 s each on 16 vCPUs (AMD EPYC, Intel Xeon).", "r²SCAN+rVV10 single point on a slab, with a search for lower electronic states, 2 runs (96 to 100 atoms): 131 to 297 s each on 16 vCPUs (AMD EPYC, Intel Xeon).", "optB88-vdW single point on a slab, with a search for lower electronic states, 2 runs (96 to 100 atoms): 60 to 105 s each on 16 vCPUs (AMD EPYC, Intel Xeon).", "RPBE single point on a slab, with a search for lower electronic states, 2 runs (96 to 100 atoms): 47 to 151 s each on 16 vCPUs (Intel Xeon).", "rev-vdW-DF2 force constants of an adsorbate by finite differences in the DFT code (100 atoms): 422 s on 16 vCPUs (AMD EPYC)."]}